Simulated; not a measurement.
{"formula": "TaAu4Zn5", "space_group": "P4/mmm", "property": "Mössbauer parameters", "of": {"nucleus": "197Au"}, "method": {"name": "r²SCAN", "program": "dft", "known_error": "Those of linear gold(I) were 11 to 38% too small, and those of square-planar gold(III) up to 1.9 mm/s off, most of all where the measured one is near zero."}, "notes": ["Spin–orbit coupling is left out, which can move the gradients at and beside Ta and Au. In our tests it moved some heavy elements' by next to nothing, and Bi's in Bi₂Se₃ by over half."], "structure": {"cell": {"a": 2.935, "c": 18.16}, "sites": [["Ta", "1a", 0, 0, 0], ["Au", "2g", 0, 0, 0.2032], ["Au", "2g", 0, 0, 0.401], ["Zn", "1d", 0.5, 0.5, 0.5], ["Zn", "2h", 0.5, 0.5, 0.1046], ["Zn", "2h", 0.5, 0.5, 0.3015]], "relaxed_in": "r²SCAN", "starting_structure": "a calculated one from the Alexandria database"}, "values": {"sites": {"Au1": {"isomer_shift_mm_per_s": null, "quadrupole_splitting_mm_per_s": 0.59, "Vzz_1e21_V_per_m2": 5.55, "asymmetry": 0, "Vzz_axis": "along c"}, "Au2": {"isomer_shift_mm_per_s": null, "quadrupole_splitting_mm_per_s": 0.9, "Vzz_1e21_V_per_m2": 8.51, "asymmetry": 0, "Vzz_axis": "along c"}}}, "ground_state": {"method": "r²SCAN", "program": "dft", "energy_above_hull_meV_per_atom": 46, "magnetic_order": "none"}, "notes_on_the_results": {"notes": ["The parameters are for atoms at rest. Velocities are for the γ ray of 77.3 keV. The splitting has the sign of eQVzz, for the ground level's tabulated quadrupole moment Q of +547 mb (Stone, IAEA, INDC(NDS)-0833, 2021). A site's number counts its element's sites in the structure's order.", "At Au1 the isomer shift comes out as +1.55 mm/s.", "At Au2 the isomer shift comes out as +1.86 mm/s.", "By Löwdin's projections in the DFT code, Au1's d orbitals hold 9.78 electrons, and dxy + dx²−y² − (dxz + dyz)/2 − dz² is 0.00, with z along the axis of Vzz; Au2's d orbitals hold 9.78 electrons, and dxy + dx²−y² − (dxz + dyz)/2 − dz² is 0.00, with z along the axis of Vzz. These counts move charge from anions to cations, so they compare only between sites with like neighbours, and to about 0.03 electron. A positive imbalance makes Vzz more positive, but uneven p orbitals, which aren't counted, often outweigh it.", "The isomer shift is against a source in Pt, from the density at the nucleus by a straight line that is fitted to the measured shifts of 12 sites. It misses those by nearly a fifth of their range, so the shift isn't given as a value."]}, "run_times": {"this_property": ["r²SCAN single point with electric field gradients (10 atoms, 2,400 k-points): 57 s on 4 vCPUs (Intel Xeon).", "r²SCAN single point with electric field gradients on a coarser k-mesh as a check (10 atoms, 1,350 k-points): 60 s on 4 vCPUs (Intel Xeon).", "r²SCAN single point (10 atoms, 576 k-points): 30 s on 4 vCPUs (AMD EPYC).", "Together these used 9.8 vCPU-minutes."]}}